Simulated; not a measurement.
{"material": "amorphous Zr₀.₉P₀.₁O₂.₀₅ on Si", "family": "amorphous insulators on silicon, germanium and other cubic channels", "design": {"channel": "Si", "host": "Zr", "guest": "P", "share": 0.1, "nitrogen": 0}, "what": "one periodic stack of amorphous Zr₀.₉P₀.₁O₂.₀₅ and Si(001), with two interfaces", "formula": "Zr33O92P4Si88", "method": "A stack is periodic, with two abrupt interfaces on Si(001), and has no native oxide, interlayer, hydrogen or fixed charge. The insulator has just enough extra anions to take the electrons of the faces' cut bonds. The insulator was melted and quenched between the faces by the learned potential PET-MAD, with every mass set to 25 u, under restraints that keep the channel whole, its back bonds free of anions, the anions apart and the film unpolarised. Then r²SCAN relaxed it for up to about eight steps at one k-point, with the channel's inner planes held, and lined up the two sides by the potentials at their atoms. The insulator's edges are medians over 6 cells of the glass alone, which PET-MAD quenched and r²SCAN relaxed. They are from PBE0 with 1/ε∞ of exact exchange, in one snapshot of PET-MAD's zero-point and 300 K vibrations. The channel's edges are HSE06's at r²SCAN's lattice, with the valence edge raised as spin–orbit coupling raises r²SCAN's. The code is our DFT code, but for the channel's lattice and spin–orbit shift and the glass's ε∞, which are VASP's.", "check_against_measurements": {"summary": "This method failed its check, against internal photoemission from one group on 12 channels and photoemission from seven groups on silicon. Between channels, a change in the insulator's conduction edge over the channel's valence edge was 0.68 eV off (root mean square), where 0.5 was allowed and predicting no change gives 0.70. A change of insulator was 0.69 eV off for electrons, against 0.64, and 0.87 for holes, against 0.92. Without silica, both were about twice as far off as predicting no change. Against internal photoemission, the conduction edges of insulators other than silica lay 0.5 eV too low on silicon, on average, and 0.5 eV too high on germanium. Barriers for holes were 0.7 eV too high on average, and Al₂O₃'s and HfO₂'s on silicon 0.9 to 2.3 eV too high. Nine of the alloy channels weren't compared, SiGe among them. The channel's gap, which the barrier for electrons subtracts, is unchecked, as are the density, the permittivity and the bonds.", "properties": {}}, "caveats": ["The potential feels no long-range field, and it sets where the ions near the interface end up, and so the interface's dipole. Melting eight pairs again in r²SCAN moved their mean barriers by up to 0.7 eV, and the standard errors leave that out.", "A stack has a gap if r²SCAN gives it over 0.3 eV at its one k-point. The others are averaged in, and the mean is unsound if they are the majority.", "By our own rule, a cell is partly crystallised if its cations' strongest Bragg peak is over half a perfect crystal's. Glassy ones have 0.15 to 0.4 of it, and some lie between.", "The hybrid's gaps of these glasses can miss those of real films by about 2 eV either way. Silica's is 9.9 eV against a measured 8.9 (Afanas'ev and Stesmans, 2000)."], "why_null": "On silicon, melts by this potential put the conduction edges of Al₂O₃, AlN and ZrO₂ 0.9 to 1.7 eV below those from internal photoemission, so such melts' barriers are left null where the cations are mostly Al or mostly Zr.", "against_photoemission": "This very pair wasn't compared. In the check's ZrO₂ on Si, the insulator's conduction edge over the channel's valence edge is 0.57 eV below the median of 3 series of measurements (whose values span 1.0 eV), and the barrier for holes is 0.30 eV above the median of 3 series of measurements (whose values span 0.6 eV). This design may miss by another amount.", "this_stack": {"electron_barrier_ev": null, "hole_barrier_ev": null, "r2scan_gap_at_one_k_point_ev": 1.034}, "mean_of_all_stacks": {"electron_barrier_ev": null, "hole_barrier_ev": null, "percent_with_a_gap": 90.0}, "partly_crystallised": false, "strongest_bragg_peak_of_the_cations": 0.248, "mean_atom_of_the_channel_faces": {"bonds_to_insulator_anions": 2.062, "bonds_to_insulator_cations": 0.0, "bonds_along_the_face": 0.0, "share_with_under_four_bonds": 0.0}, "largest_force_left_ev_angstrom": 0.104, "quench_ps": 13.8, "structure_from_learned_potential": {"lattice_angstrom": [[10.88, 0.0, 0.0], [0.0, 10.88, 0.0], [0.0, 0.0, 31.275]], "sites_fractional": [["Si", 0.0277, 0.0189, 0.437], ["Si", 0.2313, 0.227, 0.4326], ["Si", 0.9754, 0.4862, 0.4367], ["Si", 0.2613, 0.7835, 0.4353], ["Si", 0.4759, 0.9813, 0.4394], ["Si", 0.7693, 0.2798, 0.4356], ["Si", 0.5248, 0.5344, 0.4384], ["Si", 0.746, 0.7243, 0.4352], ["Si", 0.1244, 0.3791, 0.394], ["Si", 0.3773, 0.1214, 0.3914], ["Si", 0.1254, 0.8823, 0.389], ["Si", 0.3742, 0.633, 0.3952], ["Si", 0.6226, 0.3828, 0.3932], ["Si", 0.875, 0.1258, 0.3956], ["Si", 0.6285, 0.8759, 0.397], ["Si", 0.8744, 0.6193, 0.388], ["Si", 0.9999, 0.2508, 0.3497], ["Si", 0.2524, 0.0029, 0.3462], ["Si", 0.0004, 0.7508, 0.3478], ["Si", 0.2521, 0.503, 0.3504], ["Si", 0.5011, 0.252, 0.3494], ["Si", 0.7502, 0.0006, 0.3509], ["Si", 0.5025, 0.7537, 0.35], ["Si", 0.7473, 0.4975, 0.3464], ["Si", 0.125, 0.125, 0.3044], ["Si", 0.375, 0.375, 0.3044], ["Si", 0.125, 0.625, 0.3044], ["Si", 0.375, 0.875, 0.3044], ["Si", 0.625, 0.125, 0.3044], ["Si", 0.875, 0.375, 0.3044], ["Si", 0.625, 0.625, 0.3044], ["Si", 0.875, 0.875, 0.3044], ["Si", 0.0, 0.0, 0.2609], ["Si", 0.25, 0.25, 0.2609], ["Si", 0.0, 0.5, 0.2609], ["Si", 0.25, 0.75, 0.2609], ["Si", 0.5, 0.0, 0.2609], ["Si", 0.75, 0.25, 0.2609], ["Si", 0.5, 0.5, 0.2609], ["Si", 0.75, 0.75, 0.2609], ["Si", 0.125, 0.375, 0.2174], ["Si", 0.375, 0.125, 0.2174], ["Si", 0.125, 0.875, 0.2174], ["Si", 0.375, 0.625, 0.2174], ["Si", 0.625, 0.375, 0.2174], ["Si", 0.875, 0.125, 0.2174], ["Si", 0.625, 0.875, 0.2174], ["Si", 0.875, 0.625, 0.2174], ["Si", 0.0, 0.25, 0.1739], ["Si", 0.25, 0.0, 0.1739], ["Si", 0.0, 0.75, 0.1739], ["Si", 0.25, 0.5, 0.1739], ["Si", 0.5, 0.25, 0.1739], ["Si", 0.75, 0.0, 0.1739], ["Si", 0.5, 0.75, 0.1739], ["Si", 0.75, 0.5, 0.1739], ["Si", 0.125, 0.125, 0.1304], ["Si", 0.375, 0.375, 0.1304], ["Si", 0.125, 0.625, 0.1304], ["Si", 0.375, 0.875, 0.1304], ["Si", 0.625, 0.125, 0.1304], ["Si", 0.875, 0.375, 0.1304], ["Si", 0.625, 0.625, 0.1304], ["Si", 0.875, 0.875, 0.1304], ["Si", 0.005, 0.993, 0.0843], ["Si", 0.2552, 0.2448, 0.0863], ["Si", 0.9974, 0.4993, 0.0881], ["Si", 0.2494, 0.7583, 0.0849], ["Si", 0.4977, 0.9992, 0.087], ["Si", 0.7501, 0.2509, 0.0855], ["Si", 0.5062, 0.49, 0.0869], ["Si", 0.7551, 0.7482, 0.086], ["Si", 0.1199, 0.3708, 0.0472], ["Si", 0.3716, 0.1129, 0.0418], ["Si", 0.1326, 0.8795, 0.0321], ["Si", 0.3806, 0.6235, 0.0491], ["Si", 0.6222, 0.3645, 0.0373], ["Si", 0.8759, 0.1207, 0.0443], ["Si", 0.6228, 0.8712, 0.0447], ["Si", 0.8803, 0.62, 0.0411], ["Si", 0.0157, 0.2315, 0.002], ["Si", 0.171, 0.0164, 0.9683], ["Si", 0.0355, 0.7067, 0.9956], ["Si", 0.2419, 0.509, 0.0105], ["Si", 0.513, 0.2064, 0.9943], ["Si", 0.7302, 0.0128, 0.0032], ["Si", 0.5219, 0.7189, 0.0039], ["Si", 0.7328, 0.5171, 0.9973], ["O", 0.4949, 0.2639, 0.5501], ["O", 0.3304, 0.2546, 0.8744], ["O", 0.2323, 0.4243, 0.5542], ["O", 0.3196, 0.4262, 0.9763], ["Zr", 0.1893, 0.9348, 0.8749], ["O", 0.755, 0.881, 0.652], ["O", 0.2257, 0.098, 0.7622], ["O", 0.1788, 0.5085, 0.6506], ["O", 0.4516, 0.4173, 0.6272], ["O", 0.6143, 0.1262, 0.8679], ["O", 0.2803, 0.0318, 0.9302], ["O", 0.5569, 0.4233, 0.8005], ["Zr", 0.8998, 0.3893, 0.913], ["O", 0.212, 0.7715, 0.9071], ["Zr", 0.3633, 0.4949, 0.6744], ["O", 0.9179, 0.253, 0.6785], ["P", 0.852, 0.9776, 0.6627], ["Zr", 0.0081, 0.7311, 0.5019], ["O", 0.9437, 0.8266, 0.556], ["Zr", 0.2246, 0.2061, 0.8172], ["O", 0.8802, 0.0543, 0.623], ["Zr", 0.3462, 0.7978, 0.6937], ["O", 0.8452, 0.8396, 0.7925], ["O", 0.0664, 0.9689, 0.9335], ["Zr", 0.3984, 0.7328, 0.9015], ["O", 0.7915, 0.1344, 0.8108], ["O", 0.2954, 0.5534, 0.8962], ["O", 0.1073, 0.6569, 0.5625], ["O", 0.7115, 0.3624, 0.6343], ["O", 0.6999, 0.2801, 0.7313], ["O", 0.7913, 0.0563, 0.6996], ["O", 0.1258, 0.6181, 0.8323], ["O", 0.1275, 0.1274, 0.448], ["O", 0.2836, 0.3311, 0.6969], ["O", 0.1743, 0.7535, 0.476], ["O", 0.0994, 0.2936, 0.6191], ["O", 0.3327, 0.0571, 0.8401], ["Zr", 0.1047, 0.6137, 0.8947], ["Zr", 0.2356, 0.6779, 0.7817], ["O", 0.778, 0.7708, 0.8876], ["O", 0.7599, 0.007, 0.528], ["Zr", 0.9362, 0.9921, 0.8193], ["O", 0.6252, 0.107, 0.983], ["O", 0.1212, 0.3465, 0.8342], ["P", 0.8019, 0.7537, 0.7561], ["O", 0.0132, 0.8648, 0.8604], ["O", 0.2741, 0.8209, 0.8274], ["O", 0.9427, 0.2755, 0.9598], ["Zr", 0.2752, 0.3856, 0.9173], ["O", 0.0094, 0.5547, 0.4812], ["O", 0.6966, 0.816, 0.7309], ["O", 0.7127, 0.6505, 0.6203], ["O", 0.8471, 0.4004, 0.7797], ["O", 0.9652, 0.4891, 0.6875], ["O", 0.4767, 0.4543, 0.7302], ["Zr", 0.0144, 0.4635, 0.8035], ["Zr", 0.8502, 0.2467, 0.6104], ["Zr", 0.1837, 0.1308, 0.6186], ["Zr", 0.4296, 0.9189, 0.805], ["P", 0.7511, 0.1442, 0.8589], ["Zr", 0.8994, 0.874, 0.9182], ["O", 0.0457, 0.307, 0.7503], ["O", 0.518, 0.8834, 0.678], ["O", 0.4416, 0.9088, 0.8836], ["P", 0.4326, 0.4234, 0.7769], ["O", 0.6794, 0.1713, 0.589], ["O", 0.8762, 0.3784, 0.4484], ["O", 0.0963, 0.4336, 0.9203], ["Zr", 0.9323, 0.0139, 0.5428], ["O", 0.9997, 0.9573, 0.4843], ["O", 0.8014, 0.9414, 0.9649], ["O", 0.8301, 0.0339, 0.8767], ["O", 0.2955, 0.9807, 0.6942], ["Zr", 0.6866, 0.449, 0.7507], ["Zr", 0.3739, 0.3715, 0.5199], ["Zr", 0.8159, 0.5178, 0.6436], ["O", 0.0893, 0.5658, 0.7567], ["O", 0.6358, 0.6301, 0.4513], ["Zr", 0.6744, 0.7282, 0.8404], ["O", 0.5167, 0.1565, 0.6792], ["O", 0.1414, 0.8119, 0.7418], ["O", 0.269, 0.6277, 0.7146], ["O", 0.4597, 0.6618, 0.6657], ["O", 0.8437, 0.755, 0.4728], ["O", 0.4802, 0.0453, 0.7551], ["Zr", 0.5302, 0.2565, 0.6176], ["O", 0.4521, 0.7563, 0.9599], ["O", 0.9714, 0.6697, 0.6378], ["O", 0.4656, 0.4871, 0.4833], ["O", 0.6287, 0.6224, 0.9885], ["O", 0.3561, 0.1635, 0.6154], ["O", 0.5276, 0.6568, 0.8645], ["O", 0.1478, 0.1438, 0.6826], ["O", 0.1487, 0.6082, 0.9852], ["Zr", 0.1141, 0.9849, 0.7221], ["O", 0.455, 0.2285, 0.946], ["Zr", 0.0712, 0.651, 0.6956], ["O", 0.5181, 0.0432, 0.4842], ["Zr", 0.6372, 0.7261, 0.6692], ["O", 0.3457, 0.5208, 0.7937], ["O", 0.9186, 0.4323, 0.5958], ["Zr", 0.0999, 0.4833, 0.591], ["O", 0.9731, 0.0553, 0.7591], ["O", 0.7017, 0.5644, 0.6989], ["O", 0.3697, 0.8788, 0.4506], ["O", 0.9856, 0.7199, 0.9446], ["O", 0.3917, 0.7925, 0.758], ["Zr", 0.4351, 0.1028, 0.8963], ["Zr", 0.6332, 0.1333, 0.5232], ["O", 0.1871, 0.7769, 0.6556], ["Zr", 0.0681, 0.793, 0.6039], ["O", 0.7072, 0.2399, 0.4807], ["Zr", 0.3426, 0.1584, 0.7145], ["O", 0.9343, 0.1913, 0.5567], ["O", 0.9763, 0.9258, 0.6776], ["O", 0.3702, 0.2943, 0.7772], ["O", 0.0932, 0.079, 0.8395], ["O", 0.7897, 0.481, 0.9505], ["O", 0.7444, 0.6423, 0.7823], ["O", 0.9035, 0.715, 0.7269], ["O", 0.1103, 0.9825, 0.589], ["O", 0.939, 0.5157, 0.8658], ["Zr", 0.8748, 0.2254, 0.7413], ["O", 0.7977, 0.2654, 0.8772], ["Zr", 0.6009, 0.017, 0.7084], ["Zr", 0.0882, 0.3431, 0.6866], ["O", 0.1369, 0.1556, 0.9834], ["O", 0.2969, 0.2743, 0.4762], ["O", 0.6006, 0.8739, 0.8158]]}, "structure_after_r2scan": {"lattice_angstrom": [[10.88, 0.0, 0.0], [0.0, 10.88, 0.0], [0.0, 0.0, 31.275]], "sites_fractional": [["Si", 0.0293, 0.0201, 0.4338], ["Si", 0.2341, 0.2234, 0.4316], ["Si", 0.9759, 0.4805, 0.435], ["Si", 0.2634, 0.7834, 0.4344], ["Si", 0.4772, 0.9788, 0.4388], ["Si", 0.7695, 0.2778, 0.4342], ["Si", 0.5256, 0.5307, 0.438], ["Si", 0.7442, 0.7199, 0.4334], ["Si", 0.1276, 0.3772, 0.3941], ["Si", 0.3795, 0.1189, 0.3911], ["Si", 0.1274, 0.8803, 0.3882], ["Si", 0.375, 0.6308, 0.3958], ["Si", 0.6221, 0.3808, 0.393], ["Si", 0.874, 0.1244, 0.3946], ["Si", 0.6284, 0.874, 0.3969], ["Si", 0.8749, 0.6163, 0.3875], ["Si", 0.0005, 0.2506, 0.3494], ["Si", 0.2529, 0.0028, 0.3457], ["Si", 1.0, 0.7496, 0.3475], ["Si", 0.2527, 0.5028, 0.3501], ["Si", 0.5009, 0.251, 0.3488], ["Si", 0.749, 0.999, 0.3502], ["Si", 0.5018, 0.7524, 0.35], ["Si", 0.7467, 0.4961, 0.3459], ["Si", 0.125, 0.125, 0.3044], ["Si", 0.375, 0.375, 0.3044], ["Si", 0.125, 0.625, 0.3044], ["Si", 0.375, 0.875, 0.3044], ["Si", 0.625, 0.125, 0.3044], ["Si", 0.875, 0.375, 0.3044], ["Si", 0.625, 0.625, 0.3044], ["Si", 0.875, 0.875, 0.3044], ["Si", 0.0, 0.0, 0.2609], ["Si", 0.25, 0.25, 0.2609], ["Si", 0.0, 0.5, 0.2609], ["Si", 0.25, 0.75, 0.2609], ["Si", 0.5, 0.0, 0.2609], ["Si", 0.75, 0.25, 0.2609], ["Si", 0.5, 0.5, 0.2609], ["Si", 0.75, 0.75, 0.2609], ["Si", 0.125, 0.375, 0.2174], ["Si", 0.375, 0.125, 0.2174], ["Si", 0.125, 0.875, 0.2174], ["Si", 0.375, 0.625, 0.2174], ["Si", 0.625, 0.375, 0.2174], ["Si", 0.875, 0.125, 0.2174], ["Si", 0.625, 0.875, 0.2174], ["Si", 0.875, 0.625, 0.2174], ["Si", 0.0, 0.25, 0.1739], ["Si", 0.25, 0.0, 0.1739], ["Si", 0.0, 0.75, 0.1739], ["Si", 0.25, 0.5, 0.1739], ["Si", 0.5, 0.25, 0.1739], ["Si", 0.75, 0.0, 0.1739], ["Si", 0.5, 0.75, 0.1739], ["Si", 0.75, 0.5, 0.1739], ["Si", 0.125, 0.125, 0.1304], ["Si", 0.375, 0.375, 0.1304], ["Si", 0.125, 0.625, 0.1304], ["Si", 0.375, 0.875, 0.1304], ["Si", 0.625, 0.125, 0.1304], ["Si", 0.875, 0.375, 0.1304], ["Si", 0.625, 0.625, 0.1304], ["Si", 0.875, 0.875, 0.1304], ["Si", 0.0036, 0.9946, 0.0847], ["Si", 0.2558, 0.2437, 0.0857], ["Si", 0.9951, 0.5012, 0.0883], ["Si", 0.2463, 0.7603, 0.085], ["Si", 0.4931, 0.0042, 0.0867], ["Si", 0.7479, 0.2539, 0.0858], ["Si", 0.5041, 0.4918, 0.0872], ["Si", 0.7536, 0.7495, 0.0867], ["Si", 0.1174, 0.3714, 0.0481], ["Si", 0.3611, 0.1069, 0.0379], ["Si", 0.1251, 0.8801, 0.0318], ["Si", 0.3764, 0.6245, 0.0498], ["Si", 0.6188, 0.3672, 0.0372], ["Si", 0.8747, 0.1234, 0.0454], ["Si", 0.6209, 0.8744, 0.0467], ["Si", 0.875, 0.6211, 0.0413], ["Si", 0.0102, 0.2367, 0.0024], ["Si", 0.1737, 0.0217, 0.9718], ["Si", 0.0293, 0.7085, 0.9965], ["Si", 0.2364, 0.5107, 0.0111], ["Si", 0.5133, 0.2065, 0.9969], ["Si", 0.7297, 0.0142, 0.0053], ["Si", 0.5161, 0.7265, 0.0065], ["Si", 0.7235, 0.5243, 0.9989], ["O", 0.4968, 0.2575, 0.5546], ["O", 0.3187, 0.2559, 0.8783], ["O", 0.2338, 0.4066, 0.5542], ["O", 0.311, 0.4269, 0.976], ["Zr", 0.1904, 0.9451, 0.8762], ["O", 0.7441, 0.911, 0.6556], ["O", 0.2342, 0.1287, 0.7552], ["O", 0.1788, 0.5136, 0.6465], ["O", 0.4489, 0.4168, 0.632], ["O", 0.6092, 0.1247, 0.8681], ["O", 0.2816, 0.0348, 0.9324], ["O", 0.5614, 0.4731, 0.8034], ["Zr", 0.8881, 0.3977, 0.9152], ["O", 0.2051, 0.7764, 0.9049], ["Zr", 0.3526, 0.5033, 0.6768], ["O", 0.899, 0.2765, 0.6813], ["P", 0.8494, 0.9952, 0.6689], ["Zr", 0.0068, 0.7232, 0.4985], ["O", 0.9424, 0.8214, 0.5524], ["Zr", 0.234, 0.2166, 0.8142], ["O", 0.8907, 0.0766, 0.6315], ["Zr", 0.3341, 0.8049, 0.6935], ["O", 0.8381, 0.8654, 0.7903], ["O", 0.0696, 0.9728, 0.9345], ["Zr", 0.3926, 0.7336, 0.9069], ["O", 0.787, 0.1488, 0.8126], ["O", 0.2843, 0.5605, 0.8981], ["O", 0.1044, 0.6486, 0.5618], ["O", 0.7119, 0.3796, 0.6343], ["O", 0.6863, 0.3009, 0.7324], ["O", 0.7868, 0.0733, 0.7057], ["O", 0.1162, 0.6276, 0.833], ["O", 0.1282, 0.1267, 0.4477], ["O", 0.2678, 0.3422, 0.6996], ["O", 0.1739, 0.75, 0.4748], ["O", 0.0666, 0.31, 0.6236], ["O", 0.3434, 0.0718, 0.837], ["Zr", 0.0967, 0.6225, 0.896], ["Zr", 0.2198, 0.6962, 0.782], ["O", 0.7803, 0.7822, 0.8861], ["O", 0.7658, 0.015, 0.5308], ["Zr", 0.9355, 0.0065, 0.8218], ["O", 0.6271, 0.1089, 0.985], ["O", 0.123, 0.3558, 0.8314], ["P", 0.7915, 0.7728, 0.7574], ["O", 0.0088, 0.878, 0.8609], ["O", 0.2515, 0.8455, 0.8219], ["O", 0.9309, 0.2846, 0.9616], ["Zr", 0.2607, 0.3908, 0.918], ["O", 0.0111, 0.5476, 0.4802], ["O", 0.6813, 0.8267, 0.7318], ["O", 0.7029, 0.671, 0.6194], ["O", 0.8376, 0.4155, 0.7807], ["O", 0.9596, 0.5091, 0.686], ["O", 0.4668, 0.4751, 0.734], ["Zr", 0.0091, 0.4747, 0.8055], ["Zr", 0.8623, 0.2672, 0.6124], ["Zr", 0.1267, 0.1332, 0.6145], ["Zr", 0.4268, 0.9216, 0.8055], ["P", 0.7443, 0.1532, 0.8606], ["Zr", 0.8998, 0.8835, 0.9194], ["O", 0.0305, 0.3237, 0.751], ["O", 0.505, 0.8913, 0.6762], ["O", 0.4144, 0.9058, 0.8812], ["P", 0.4322, 0.4596, 0.7828], ["O", 0.7038, 0.1936, 0.5864], ["O", 0.8771, 0.3739, 0.4484], ["O", 0.0832, 0.441, 0.9205], ["Zr", 0.9403, 0.0057, 0.5395], ["O", 0.9992, 0.957, 0.4812], ["O", 0.7999, 0.9443, 0.9661], ["O", 0.83, 0.0482, 0.8784], ["O", 0.2791, 0.9839, 0.6914], ["Zr", 0.6818, 0.4709, 0.7509], ["Zr", 0.3782, 0.3618, 0.5196], ["Zr", 0.8152, 0.544, 0.6416], ["O", 0.0743, 0.5824, 0.7569], ["O", 0.6361, 0.6263, 0.4517], ["Zr", 0.6688, 0.7072, 0.8467], ["O", 0.5166, 0.1607, 0.6718], ["O", 0.1315, 0.8255, 0.7395], ["O", 0.2545, 0.6351, 0.7144], ["O", 0.4508, 0.6673, 0.6663], ["O", 0.8434, 0.753, 0.4709], ["O", 0.4984, 0.0366, 0.7573], ["Zr", 0.5586, 0.2783, 0.6193], ["O", 0.4407, 0.7745, 0.9645], ["O", 0.9516, 0.6929, 0.6391], ["O", 0.4683, 0.4785, 0.4834], ["O", 0.6194, 0.6294, 0.9886], ["O", 0.3018, 0.1679, 0.6251], ["O", 0.532, 0.6471, 0.8798], ["O", 0.1187, 0.1494, 0.6802], ["O", 0.1437, 0.6105, 0.9855], ["Zr", 0.1113, 0.0079, 0.7265], ["O", 0.461, 0.2282, 0.9471], ["Zr", 0.0566, 0.6748, 0.6975], ["O", 0.524, 0.0423, 0.4835], ["Zr", 0.6248, 0.7386, 0.6694], ["O", 0.3481, 0.5624, 0.7976], ["O", 0.9099, 0.4511, 0.5929], ["Zr", 0.1032, 0.4765, 0.5886], ["O", 0.9714, 0.078, 0.7623], ["O", 0.6982, 0.5794, 0.697], ["O", 0.3701, 0.8785, 0.4519], ["O", 0.9809, 0.7233, 0.945], ["O", 0.3798, 0.8019, 0.7562], ["Zr", 0.429, 0.111, 0.8983], ["Zr", 0.6344, 0.135, 0.5228], ["O", 0.1777, 0.7771, 0.6539], ["Zr", 0.0648, 0.7863, 0.6017], ["O", 0.7076, 0.239, 0.4803], ["Zr", 0.3253, 0.1653, 0.6899], ["O", 0.9811, 0.1752, 0.5655], ["O", 0.9672, 0.9347, 0.6849], ["O", 0.3746, 0.3345, 0.7904], ["O", 0.1001, 0.087, 0.8382], ["O", 0.7791, 0.4923, 0.951], ["O", 0.743, 0.6582, 0.7831], ["O", 0.8898, 0.7322, 0.7266], ["O", 0.1004, 0.9685, 0.5869], ["O", 0.9281, 0.5208, 0.8655], ["Zr", 0.8596, 0.241, 0.745], ["O", 0.7822, 0.2762, 0.8798], ["Zr", 0.5979, 0.0196, 0.7077], ["Zr", 0.0736, 0.3596, 0.6897], ["O", 0.1279, 0.1628, 0.981], ["O", 0.3029, 0.2641, 0.4763], ["O", 0.5831, 0.8422, 0.8203]]}, "definitions": "The barrier for holes is the channel's valence edge less the insulator's, and that for electrons is the insulator's conduction edge less the channel's. By our own rule, the glass's valence edge passes over one filled level for every 20 anions, which in oxides usually puts it 0.2 to 0.7 eV under the highest, and with nitrogen can put it further. Its conduction edge passes over up to as many empty levels that are spread over fewer than ten atoms.", "run_times": ["r²SCAN and HSE06 on the channel's crystal in our DFT code (8 atoms): 26 s on 16 vCPUs (Intel Xeon).", "melt, quench and vibrations of the glass with PET-MAD, 6 runs (107 atoms): 3,050 to 3,135 s each on 4 vCPUs (AMD EPYC).", "r²SCAN relaxation of the glass in our DFT code, 6 runs (107 atoms): 244 to 1,217 s each on 16 vCPUs (AMD EPYC, Intel Xeon).", "levels of the glass in our DFT code, once with HSE06 and twice with dielectric-dependent PBE0, 6 runs (107 atoms): 232 to 484 s each on 16 vCPUs (AMD EPYC, Intel Xeon).", "melt and quench of the insulator on the channel with PET-MAD, 10 runs (217 atoms): 578 to 1,418 s each on 16 vCPUs (AMD EPYC, Intel Xeon).", "r²SCAN relaxation of the stack in our DFT code, 10 runs (217 atoms): 130 to 360 s each on 16 vCPUs (AMD EPYC, Intel Xeon)."]}